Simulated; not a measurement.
{"formula": "TiZn15", "space_group": "P-6m2", "property": "Bader charges", "method": {"name": "r²SCAN, with Bader's analysis of the density", "program": "our DFT code", "known_error": "In our tests on over 100 crystals, our DFT code's and VASP's mean charges of an element differed by 0.01 e in the median, and by about 0.3 e at most, in perchlorates, where our DFT code's match a calculation with all the electrons."}, "notes": ["Sites are numbered by element in the order of the structure's list, and are given only where an element's atoms differ by 0.05 e or more.", "A Bader charge is not an oxidation state: in a salt it's usually smaller, and in an alloy it also counts how the atoms share the space.", "Our own script averages the atoms' charges, and gives any maximum of the density on a bond between two like atoms of a non-metal or metalloid to those atoms.", "Electrons between the atoms, as in an electride, count as an atom's unless the density has a maximum there."], "values": {"mean_charges_e": {"Ti": 1.18, "Zn": -0.08}, "charges_of_unlike_sites_e": {"Zn1": 0.0, "Zn2": 0.09, "Zn3": -0.2, "Zn4": -0.02, "Zn5": -0.12}, "mean_basin_volumes_Å3": {"Ti": 11.2, "Zn": 14.6}}, "structure": {"cell": {"a": 5.565, "c": 8.575}, "sites": [["Ti", "1a", 0, 0, 0], ["Zn", "1b", 0, 0, 0.5], ["Zn", "2h", "1/3", "2/3", 0.2435], ["Zn", "3j", 0.5049, 0.4951, 0], ["Zn", "3k", 0.4979, 0.5021, 0.5], ["Zn", "6n", 0.8344, 0.1656, 0.2531]], "relaxed_in": "r²SCAN", "starting_structure": "a calculated one from the Alexandria database"}, "ground_state": {"method": "r²SCAN", "program": "our DFT code", "energy_above_hull_meV_per_atom": 44, "magnetic_order": "none"}, "run_times": {"this_property": ["Our DFT code, r²SCAN single point with Bader charges (16 atoms, 1,152 k-points): 32 s on 16 vCPUs (AMD EPYC)."]}}